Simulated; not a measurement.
{"formula": "SrY2Al9", "space_group": "R-3m", "property": "relaxed structure and formation energy", "method": {"name": "r²SCAN", "program": "dft", "known_error": "On alloys and other crystals with few anions or none in our tests, it missed measured formation enthalpies by 0.05 eV per atom and volumes by 1.5% on average. Its competing phases and elements may have used any of our builds. Put on one zero, their energies agreed within 0.13 meV per atom in nine of ten, but about one magnetic run in fifty ended in another state."}, "notes": ["A learned potential took the relaxation's first steps, and DFT finished it. No distortion of lower symmetry was looked for, except any that an order of spins or orbitals brings, so the crystal may be unstable against one.", "The hull is built from a list of measured and predicted phases of these elements, in the same method. Most of those were relaxed by a learned potential and then loosely by DFT, which in a few left the potential's cell as it was.", "In our tests the cohesive energies of 22 transition metals missed by 0.4 eV per atom on average, and a compound carries its elements' errors in proportion.", "The states at the Fermi level are averaged over about 0.1 eV.", "A label such as Al1 counts that element's sites, in the structure's order.", "The formation energy is relative to fcc Sr (ferromagnetic in r²SCAN, unlike the real metal; the moments lower that metal by about 8 meV per Sr atom), hcp Y (ferromagnetic in r²SCAN, unlike the real metal; the moments lower that metal by about 40 meV per Y atom) and fcc Al.", "Our list of phases has no other structure of this formula, so none was compared."], "values": {"formation_energy_eV_per_atom": -0.367, "energy_above_hull_meV_per_atom": 43, "cohesive_energy_eV_per_atom": 3.9, "band_gap_eV": 0.0, "states_at_fermi_level_per_eV_per_atom": 0.36, "unenhanced_sommerfeld_coefficient_mJ_per_K2_per_mol_of_atoms": 0.84, "density_g_per_cm3": 3.48, "volume_Å3_per_atom": 20.23, "magnetic_order": "none", "dimensions_of_bonding": 3, "is_polar": false, "nearest_neighbours_Å": {"Al–Al": 2.73, "Y–Al": 3.21, "Sr–Al": 3.26}, "neighbours": {"Sr": "18 Al (6 at 3.26 and 12 at 3.60 Å) and 2 Y at 3.75 Å", "Y": "12 Al (6 at 3.21, 3 at 3.22 and 3 at 3.33 Å), 3 Y at 3.50 Å and 1 Sr at 3.75 Å", "Al1": "6 Al at 2.73 Å and 6 Y at 3.33 Å [icosahedron]", "Al2": "9 Al (3 at 2.73, 3 at 2.80 and 3 at 3.27 Å) and 3 Sr at 3.26 Å", "Al3": "7 Al at 2.73 to 2.89 Å, 3 Y (2 at 3.21 and 1 at 3.22 Å) and 2 Sr at 3.60 Å [icosahedron]"}, "lowest_mixture_of_other_formulas": [{"formula": "SrAl4", "space_group": "I4/mmm", "share_of_atoms": 0.417, "formation_energy_eV_per_atom": -0.26, "structure_is_from": "the Materials Project"}, {"formula": "YAl3", "space_group": "P6_3/mmc", "share_of_atoms": 0.333, "formation_energy_eV_per_atom": -0.468, "structure_is_from": "the Materials Project"}, {"formula": "YAl2", "space_group": "Fd-3m", "share_of_atoms": 0.25, "formation_energy_eV_per_atom": -0.581, "structure_is_from": "the Materials Project"}], "energy_above_that_mixture_meV_per_atom": 43}, "structure": {"cell": {"a": 5.652, "c": 26.322}, "sites": [["Sr", "3a", 0, 0, 0], ["Y", "6c", 0, 0, 0.1424], ["Al", "3b", 0, 0, 0.5], ["Al", "6c", 0, 0, 0.3361], ["Al", "18h", 0.1627, 0.8373, 0.2486]], "relaxed_in": "r²SCAN", "before_relaxation": {"source": "a calculated one from the Alexandria database", "space_group": "R-3m", "cell": {"a": 5.664, "c": 26.451}, "sites": [["Sr", "3a", 0, 0, 0], ["Y", "6c", 0, 0, 0.142], ["Al", "3b", 0, 0, 0.5], ["Al", "6c", 0, 0, 0.3358], ["Al", "18h", 0.1626, 0.8374, 0.2485]]}}, "notes_on_the_results": {"notes": ["No lower state came from starting with parallel or opposed spins."]}, "run_times": {"relaxation_and_ground_state": ["The learned potential PET-MAD, first guess at the structure, which DFT may not use (12 atoms): 11 s on 4 vCPUs (AMD EPYC).", "r²SCAN single point, 7 runs (12 atoms): from 7 s (196 k-points, light settings) to 21 s (196 k-points, spin-polarised, light settings) on 4 vCPUs (AMD EPYC), summing to 93 s.", "r²SCAN single point, 4 runs (24 atoms, spin-polarised, light settings): from 7 s (98 k-points) to 13 s (100 k-points) on 16 vCPUs (AMD EPYC), summing to 36 s.", "r²SCAN relaxation, 2 runs (12 atoms): 8 s (196 k-points, 5 steps) and 10 s (392 k-points, 4 steps) on 16 vCPUs (AMD EPYC).", "r²SCAN single point with band energies (12 atoms, 196 k-points, bands at 98 k-points): 8 s on 16 vCPUs (AMD EPYC).", "Together these used 23 vCPU-minutes."]}}